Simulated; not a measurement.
{"formula": "Sc5PdIn4", "space_group": "P4/mmm", "property": "orbital make-up of the electronic states", "method": {"name": "r²SCAN, with Löwdin's projections of the states", "program": "our DFT code", "known_error": "In our tests on 61 crystals, our DFT code and VASP agreed within 0.05 eV on a centre and 1 point on a share nine times in ten, but another choice of orbitals often changes a share by 10 to 60% of itself, and typically moves a centre by 0.1 eV, or by 0.3 for an early metal's d and 0.7 for a metal's p."}, "notes": ["Our DFT code projects the states on free atoms' orbitals, made orthogonal by Löwdin's method, and our own script averages over energy, so counts and shares are approximate.", "A shell's centre is the mean energy of the middle 80% of its filled states, over all its element's atoms, and its marks are the means around their 10% and 90% points. Its count includes its share of the bonds, so a formally empty shell has one too.", "Energies are from the Fermi level, and states are counted down to −12 eV, or −17 for Sc 3d, In 5s and In 5p. A shell may have gaps between its marks, so its centre is a mean and needn't be a level. Weight in a distant band can pull a mark far out, and the centre too.", "Densities of states are of both spins, and are converged to about 5%, except beside narrow peaks and in dips. Those at the Fermi level are averaged over about 0.1 eV, so beside a steep edge they take in its tail.", "The rest of the states lies in shells that aren't named, such as most elements' outer s, or in no orbital, as between the atoms. Most metals' empty p shells aren't projected on, so their neighbours' counts and shares take in part of that weight.", "The d shell of Sc is wide enough to take in part of the neighbours' states, so its weight in the filled states and at the Fermi level can be too high.", "These states are calculated without spin–orbit coupling, which would split In 5p.", "The remaining notes are on the crystal's structure and ground state.", "r²SCAN can give a metal moments that are too large, or that the real one lacks, and can choose the wrong order."], "caution": "The crystal's structure or ground state is in some doubt; see the notes after the results.", "values": {"filled_shells": {"Sc 3d": {"electrons_per_atom": 1.8, "centre_eV": -1.7, "lower_mark_eV": -4.8, "upper_mark_eV": -0.3}, "Pd 4d": {"electrons_per_atom": 9.3, "centre_eV": -3.84, "lower_mark_eV": -4.6, "upper_mark_eV": -2.7}, "In 5s": {"electrons_per_atom": 1.2, "centre_eV": -5.91, "lower_mark_eV": -8.0, "upper_mark_eV": -2.8}, "In 5p": {"electrons_per_atom": 2.5, "centre_eV": -2.54, "lower_mark_eV": -6.2, "upper_mark_eV": -0.7}}, "states_at_the_fermi_level_per_eV_per_atom": 0.58, "mean_states_per_eV_per_atom_in_ranges_from_the_fermi_level": {"−1.5 to 0 eV": 0.59, "−0.3 to 0 eV": 0.52, "0 to 0.3 eV": 0.66, "0 to 1.5 eV": 0.9}, "shares_at_the_fermi_level_percent": {"Sc 3d": 72, "In 5p": 15, "Pd 4d": 3, "In 5s": 2, "the rest": 8}, "states_at_the_fermi_level_per_eV_per_atom_of_its_element": {"Sc 3d": 0.83, "Pd 4d": 0.18, "In 5s": 0.025, "In 5p": 0.23}}, "structure": {"cell": {"a": 3.242, "c": 20.45}, "sites": [["Sc", "1a", 0, 0, 0], ["Sc", "2g", 0, 0, 0.2102], ["Sc", "2g", 0, 0, 0.4191], ["Pd", "1d", 0.5, 0.5, 0.5], ["In", "2h", 0.5, 0.5, 0.1051], ["In", "2h", 0.5, 0.5, 0.3142]], "relaxed_in": "r²SCAN", "starting_structure": "a calculated one from the Alexandria database"}, "ground_state": {"method": "r²SCAN", "program": "our DFT code", "energy_above_hull_meV_per_atom": 31, "magnetic_order": "ferrimagnetic", "kind_of_order_is_decided_in_this_method": false}, "notes_on_the_results": {"notes": ["Within 1.5 eV of the Fermi level the density of states, per eV and atom and averaged over about 0.1 eV, is highest (1.23) at +1.25 eV. Within 1.5 eV of the Fermi level it is lowest (0.46) at −0.25 eV.", "The remaining notes are on the crystal's structure and ground state.", "The magnetic order is undecided, since the lowest states are too close to rank with confidence."]}, "run_times": {"this_property": ["Our DFT code, r²SCAN single point with density of states (10 atoms, 363 k-points, 1,600-point k-mesh for the density of states, spin-polarised): 46 s on 16 vCPUs (AMD EPYC)."]}}